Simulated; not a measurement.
{"formula": "La3Ru2Sn7", "space_group": "Cmmm", "property": "Mössbauer parameters", "of": {"nucleus": "99Ru"}, "method": {"name": "r²SCAN", "program": "dft", "known_error": "In our tests its isomer shifts missed 11 measured ones by 0.06 mm/s on average, of a range of 1.9."}, "notes": ["The parameters are for atoms at rest. Velocities are for the γ ray of 89.4 keV. The coupling is eQVzz, for the excited level's tabulated quadrupole moment Q of +231 mb (Stone, IAEA, INDC(NDS)-0833, 2021).", "The isomer shift is against Ru metal, from the density at the nucleus by a straight line that is fitted to the measured shifts of 11 sites. Four of those are complex ions, which we calculated in salts of our own choice. We haven't compared this nucleus's calculated couplings with measured ones.", "Spin–orbit coupling is left out, which can move the gradients at and beside Sn. In our tests it moved some heavy elements' by next to nothing, and Bi's in Bi₂Se₃ by over half."], "structure": {"cell": {"a": 4.722, "b": 27.978, "c": 4.711}, "sites": [["La", "2a", 0, 0, 0], ["La", "4j", 0, 0.3169, 0.5], ["Ru", "4i", 0, 0.1267, 0], ["Sn", "2c", 0.5, 0, 0.5], ["Sn", "4i", 0, 0.2187, 0], ["Sn", "4i", 0, 0.4126, 0], ["Sn", "4j", 0, 0.0874, 0.5]], "relaxed_in": "r²SCAN", "starting_structure": "a calculated one from the Alexandria database"}, "values": {"sites": {"Ru": {"isomer_shift_mm_per_s": -0.5, "quadrupole_coupling_mm_per_s": -0.18, "Vzz_1e21_V_per_m2": -2.29, "asymmetry": 0.17, "Vzz_axis": "along b (towards a neighbouring Sn)"}}}, "ground_state": {"method": "r²SCAN", "program": "dft", "energy_above_hull_meV_per_atom": 20, "magnetic_order": "none"}, "notes_on_the_results": {"notes": ["By Löwdin's projections, Ru's d orbitals hold 7.61 electrons, and dxy + dx²−y² − (dxz + dyz)/2 − dz² is −0.09, with z along the axis of Vzz. These counts move charge from anions to cations, so they compare only between sites with like neighbours, and to about 0.03 electron. A positive imbalance makes Vzz more positive, but uneven p orbitals, which aren't counted, often outweigh it.", "The remaining notes are on the crystal's structure and ground state.", "The crystal's relaxation began in space group P2/m with 12 atoms in the primitive cell, and ended within 0.03 Å of the higher symmetry of space group Cmmm."]}, "run_times": {"this_property": ["r²SCAN single point with electric field gradients, 2 runs (12 atoms): 17 s (324 k-points) and 31 s (672 k-points) on 16 vCPUs (AMD EPYC).", "r²SCAN single point (12 atoms, 324 k-points): 22 s on 16 vCPUs (AMD EPYC).", "Together these used 19 vCPU-minutes."]}}